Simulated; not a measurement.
{"series": "Rh through openings in monolayer GaS", "what_changes": "the opening", "about": "These values are gathered from the members' own records, and the series may have further members that aren't given here. A pair of members is compared in the methods that have both. The methods disagree on it if two put it in opposite orders, each by more than any stated margin, and it's otherwise too close to tell if one is within that margin. Signs are counted likewise. A percentage is null where the mean size is within the margin. Agreement between methods doesn't show that they're right.", "quantities": [{"quantity": "the barrier for one neutral atom to pass through, from where it lands on the upper face (0 where it falls into the opening; a low one can hide a deep trap, as it leaves out the energy to get away), in eV", "methods_and_checks": ["Plane-wave PAW DFT in our DFT code, on a neutral, free-standing sheet. r²SCAN+rVV10 (in TaS₂ and NbS₂, rev-vdW-DF2) relaxed the minima and paths, which the learned potential PET-MAD-S 1.6 proposed, and the other functionals are single points at its structures. The barriers are unchecked, as we found no measured one for a metal's passage through a known opening. Against related measurements, mostly on supported sheets or bulk crystals, r²SCAN+rVV10 missed two of our marks. Taking a top under the free atom's energy plus 0.3 eV as passable, it gave 4 of 5 reported outcomes (3 of them inferred with DFT's help), but not the only one that was blocked, Au at bilayer silica. For K on graphene it gave a binding 46% (0.46 eV) stronger, and a height just over 7% lower, than those on graphite, against marks of 25% and 7%. It met our marks on 6 bond lengths in graphene's holes (1.2% off on average; 4 are EXAFS fits of N-doped carbon powders) and on adatoms' sites and magnetism (5 of 6 right, but not Co's site). The search can miss a lower path or minimum. A second one, with other random starts and twice the effort, moved 5 of 58 random cases' barriers by over 0.1 eV: one down by 0.4 eV (53%), and four up by 8 to 14%. Another learned potential led DFT to a barrier over 0.1 eV lower in 2 of 27 (by 4 to 5%), and to such a deeper minimum in 1 of 28 (by 7% of its binding). Cells about twice as large moved 10 barriers by 0.05 eV on average (1.5% of their mean, but 45% of the smallest), and their binding energies by up to 7%, though the cases that depend most on the k-mesh weren't among them. In 4 cases VASP, on the same structures, differed by up to 0.02 eV in the barrier (at most 8%) and up to 0.13 eV in the binding energy (29% of that one)."], "members": [{"member": "no defect", "note": "A trap lies on the path, out of which the atom has to climb about 2.5 eV in r²SCAN+rVV10, more than the barrier from above. The finer k-mesh moved r²SCAN+rVV10's barrier from 0.14 to 0.20 eV, so it probably depends on the cell's size too.", "r²SCAN+rVV10": 0.2, "HSE06+rVV10": 0.34, "rev-vdW-DF2": 0.14, "RPBE": 0.28}, {"member": "one S vacancy in the upper face", "note": "A trap lies on the path, out of which the atom has to climb about 4.0 eV in r²SCAN+rVV10, more than the barrier from above. On the way from below the atom meets a trap, out of which it has to climb about 2.4 eV in r²SCAN+rVV10, more than the barrier from that side. In r²SCAN+rVV10 the opening holds the atom 4.1 eV more tightly than the perfect sheet does, so getting away costs more than passing.", "r²SCAN+rVV10": 2.49, "HSE06+rVV10": 2.31, "rev-vdW-DF2": 2.1, "RPBE": 2.17}], "agreement": {"margin": 0.1, "all methods": {"on_each_member's_sign": {"agree": 2, "disagree": 0}, "on_each_pair's_order": {"agree": 1, "disagree": 0}}, "HSE06+rVV10 against r²SCAN+rVV10": {"on_each_member's_sign": {"agree": 2, "disagree": 0}, "on_each_pair's_order": {"agree": 1, "disagree": 0}, "mean_difference": -0.02, "mean_absolute_difference_as_percent_of_the_mean_size": 11.9, "mean_absolute_difference_in_changes_between_members_as_percent_of_their_mean_size": 14.0}, "rev-vdW-DF2 against r²SCAN+rVV10": {"on_each_member's_sign": {"agree": 2, "disagree": 0}, "on_each_pair's_order": {"agree": 1, "disagree": 0}, "mean_difference": -0.225, "mean_absolute_difference_as_percent_of_the_mean_size": 16.7, "mean_absolute_difference_in_changes_between_members_as_percent_of_their_mean_size": 14.4}, "RPBE against r²SCAN+rVV10": {"on_each_member's_sign": {"agree": 2, "disagree": 0}, "on_each_pair's_order": {"agree": 1, "disagree": 0}, "mean_difference": -0.12, "mean_absolute_difference_as_percent_of_the_mean_size": 14.9, "mean_absolute_difference_in_changes_between_members_as_percent_of_their_mean_size": 17.5}}}, {"quantity": "the atom's binding energy in the deepest minimum that was found at the opening with the sheet's atoms in their places, from the free atom (positive where it binds), in eV", "methods_and_checks": ["Plane-wave PAW DFT in our DFT code, on a neutral, free-standing sheet. r²SCAN+rVV10 (in TaS₂ and NbS₂, rev-vdW-DF2) relaxed the minima and paths, which the learned potential PET-MAD-S 1.6 proposed, and the other functionals are single points at its structures. The barriers are unchecked, as we found no measured one for a metal's passage through a known opening. Against related measurements, mostly on supported sheets or bulk crystals, r²SCAN+rVV10 missed two of our marks. Taking a top under the free atom's energy plus 0.3 eV as passable, it gave 4 of 5 reported outcomes (3 of them inferred with DFT's help), but not the only one that was blocked, Au at bilayer silica. For K on graphene it gave a binding 46% (0.46 eV) stronger, and a height just over 7% lower, than those on graphite, against marks of 25% and 7%. It met our marks on 6 bond lengths in graphene's holes (1.2% off on average; 4 are EXAFS fits of N-doped carbon powders) and on adatoms' sites and magnetism (5 of 6 right, but not Co's site). The search can miss a lower path or minimum. A second one, with other random starts and twice the effort, moved 5 of 58 random cases' barriers by over 0.1 eV: one down by 0.4 eV (53%), and four up by 8 to 14%. Another learned potential led DFT to a barrier over 0.1 eV lower in 2 of 27 (by 4 to 5%), and to such a deeper minimum in 1 of 28 (by 7% of its binding). Cells about twice as large moved 10 barriers by 0.05 eV on average (1.5% of their mean, but 45% of the smallest), and their binding energies by up to 7%, though the cases that depend most on the k-mesh weren't among them. In 4 cases VASP, on the same structures, differed by up to 0.02 eV in the barrier (at most 8%) and up to 0.13 eV in the binding energy (29% of that one)."], "members": [{"member": "no defect", "note": "The finer k-mesh moved r²SCAN+rVV10's barrier from 0.14 to 0.20 eV, so it probably depends on the cell's size too.", "r²SCAN+rVV10": 4.75, "HSE06+rVV10": 4.53, "rev-vdW-DF2": 4.94, "RPBE": 3.88}, {"member": "one S vacancy in the upper face", "r²SCAN+rVV10": 6.5, "HSE06+rVV10": 6.21, "rev-vdW-DF2": 6.49, "RPBE": 5.41}], "agreement": {"margin": 0.1, "all methods": {"on_each_member's_sign": {"agree": 2, "disagree": 0}, "on_each_pair's_order": {"agree": 1, "disagree": 0}}, "HSE06+rVV10 against r²SCAN+rVV10": {"on_each_member's_sign": {"agree": 2, "disagree": 0}, "on_each_pair's_order": {"agree": 1, "disagree": 0}, "mean_difference": -0.255, "mean_absolute_difference_as_percent_of_the_mean_size": 4.5, "mean_absolute_difference_in_changes_between_members_as_percent_of_their_mean_size": 4.0}, "rev-vdW-DF2 against r²SCAN+rVV10": {"on_each_member's_sign": {"agree": 2, "disagree": 0}, "on_each_pair's_order": {"agree": 1, "disagree": 0}, "mean_difference": 0.09, "mean_absolute_difference_as_percent_of_the_mean_size": 1.8, "mean_absolute_difference_in_changes_between_members_as_percent_of_their_mean_size": 11.4}, "RPBE against r²SCAN+rVV10": {"on_each_member's_sign": {"agree": 2, "disagree": 0}, "on_each_pair's_order": {"agree": 1, "disagree": 0}, "mean_difference": -0.98, "mean_absolute_difference_as_percent_of_the_mean_size": 17.4, "mean_absolute_difference_in_changes_between_members_as_percent_of_their_mean_size": 12.6}}}]}